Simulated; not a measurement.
{"formula": "BaZn2Si2O7", "space_group": "Cmcm", "property": "self-trapping of a carrier as a small polaron", "of": {"carrier": "electron"}, "method": {"name": "r²SCAN supercell at one k-point, searched from several distortions in PBEsol, with the carrier's self-interaction avoided by taking its energy from an orbital of the distorted, neutral cell and its forces from a run with a twentieth of it, and corrected for the cell's size", "program": "VASP 6.6.1, with our DFT code for the permittivities, and pydefect 0.10.1 for the correction", "known_error": "In 34 cases in oxides and halides, of which only three were free holes, it agreed with measurement on whether a carrier traps itself."}, "notes": ["A starting distortion around a single atom was calculated for Zn, and for no other element.", "The remaining notes are on the crystal's structure and ground state.", "The gap in r²SCAN is typically 20 to 30% too narrow, by our tests."], "values": {"trapping_energy_eV": 0.0}, "structure": {"cell": {"a": 12.96, "b": 7.838, "c": 6.625}, "sites": [["Ba", "4c", 0, 0.2335, 0.25], ["Zn", "8e", 0.2747, 0, 0], ["Si", "8g", 0.1187, 0.7962, 0.25], ["O", "4c", 0, 0.881, 0.25], ["O", "8g", 0.1929, 0.9663, 0.25], ["O", "16h", 0.1317, 0.3104, 0.5445]], "relaxed_in": "r²SCAN", "starting_structure": "a calculated one from the Materials Project"}, "ground_state": {"method": "r²SCAN", "program": "our DFT code", "energy_above_hull_meV_per_atom": 0, "magnetic_order": "none"}, "notes_on_the_results": {"notes": ["The supercell has 72 atoms, and its images lie 10.1 Å apart. In that cell, at one mean-value k-point, away from Γ, VASP relaxed two starting distortions with PBEsol, in which none bound the electron, and then the likeliest of them with r²SCAN. In r²SCAN, at that k-point, the undistorted cell's lowest empty orbital is 53% on O, 34% on Zn, 7% on Ba and 6% on Si, counting only what lies within spheres about the atoms, which would miss much of it if it is s-like. The electron's level is the energy of the lowest empty orbital of the distorted, neutral cell.", "A localised electron is only metastable, and costs 0.42 eV more than a free one at the conduction-band bottom. So the trapping energy is given as 0. Its level lies 1.52 eV below that edge, and the distortion costs 1.94 eV.", "28% of its orbital is on one Zn, with 30% in all on three O and 14% on another Zn nearby. The first Zn's 4 bonds to O, of 1.94 to 1.98 Å, lengthen by between 0.05 and 0.24 Å. The Zn moves 0.34 Å relative to those neighbours. Of the atoms that hold it, two Zn close from 3.31 to 2.81 Å.", "These energies already include pydefect's correction for the cell's small size, mostly for the ions' polarisation beyond it. It lowers the electron's energy by 0.45 eV and deepens its level by 0.89 eV, but those parts depend on the supercell, and only the totals belong to the crystal. The correction uses a high-frequency permittivity of 2.8 to 3.0 by axis, and a static permittivity of 8.1 to 10.4 by axis.", "The remaining notes are on the crystal's structure and ground state.", "The crystal's relaxation began in space group Cmc2_1 with 24 atoms in the primitive cell, and ended within 0.03 Å of the higher symmetry of space group Cmcm."]}, "run_times": {"this_property": ["Our DFT code, r²SCAN single point (24 atoms, 36 k-points): 12 s on 4 vCPUs (AMD EPYC).", "Our DFT code, r²SCAN DFPT Γ-point phonons, permittivity and Born charges with their ground state (24 atoms, 36 k-points, further k-points of its own for the field's response): 44 s on 16 vCPUs (AMD EPYC).", "pydefect, finite-size charge corrections: 8 s on 4 vCPUs (AMD EPYC)."]}}